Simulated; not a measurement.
{"formula": "Mg5Zn3", "space_group": "P6_3/mcm", "property": "orbital make-up of the electronic states", "method": {"name": "r²SCAN, with Löwdin's projections of the states", "program": "our DFT code", "known_error": "In our tests on 61 crystals, our DFT code and VASP agreed within 0.05 eV on a centre and 1 point on a share nine times in ten, but another choice of orbitals often changes a share by 10 to 60% of itself, and typically moves a centre by 0.1 eV, or by 0.3 for an early metal's d and 0.7 for a metal's p."}, "notes": ["Our DFT code projects the states on free atoms' orbitals, made orthogonal by Löwdin's method, and our own script averages over energy, so counts and shares are approximate.", "A shell's centre is the mean energy of the middle 80% of its filled states, over all its element's atoms, and its marks are the means around their 10% and 90% points. Its count includes its share of the bonds, so a formally empty shell has one too.", "In our tests against measurement (in arXiv:1505.05245 and arXiv:2007.11150), r²SCAN put the d states of Zn and Cd 1.6 to 3.2 eV too high.", "Energies are from the Fermi level, and states are counted down to −17 eV. A shell may have gaps between its marks, so its centre is a mean and needn't be a level. Weight in a distant band can pull a mark far out, and the centre too.", "Densities of states are of both spins, and are converged to about 5%, except beside narrow peaks and in dips. Those at the Fermi level are averaged over about 0.1 eV, so beside a steep edge they take in its tail."], "caution": "Some of these results are doubtful; see the notes after them.", "values": {"filled_shells": {"Zn 3d": {"electrons_per_atom": 10.0, "centre_eV": -7.67, "lower_mark_eV": -7.8, "upper_mark_eV": -7.5}}, "states_at_the_fermi_level_per_eV_per_atom": 0.25, "mean_states_per_eV_per_atom_in_ranges_from_the_fermi_level": {"−1.5 to 0 eV": 0.33, "−0.3 to 0 eV": 0.28, "0 to 0.3 eV": 0.3, "0 to 1.5 eV": 0.35}, "shares_at_the_fermi_level_percent": {"the rest": 100}, "states_at_the_fermi_level_per_eV_per_atom_of_its_element": {"Zn 3d": 0.003}}, "structure": {"cell": {"a": 7.926, "c": 5.634}, "sites": [["Mg", "4d", "1/3", "2/3", 0], ["Mg", "6g", 0.2469, 0, 0.25], ["Zn", "6g", 0.6017, 0, 0.25]], "relaxed_in": "r²SCAN", "starting_structure": "a calculated one, made by putting other elements into a structure from the Materials Project or the Crystallography Open Database and relaxing it with the learned potential PET-OMat"}, "ground_state": {"method": "r²SCAN", "program": "our DFT code", "energy_above_hull_meV_per_atom": 31, "magnetic_order": "none"}, "notes_on_the_results": {"notes": ["Within 1.5 eV of the Fermi level the density of states, per eV and atom and averaged over about 0.1 eV, is highest (0.41) at +1.10 eV. Within 1.5 eV of the Fermi level it is lowest (0.24) at +0.05 eV.", "The rest of the states lies in shells that aren't named, such as most elements' outer s, or in no orbital, as between the atoms. At the Fermi level it is so large that the named shells are a poor description. Most metals' empty p shells aren't projected on, so their neighbours' counts and shares take in part of that weight.", "The remaining notes are on the crystal's structure and ground state.", "Learned potentials relaxed some other structures of this formula and put them higher, and DFT didn't calculate them, so one may still be lower."]}, "run_times": {"this_property": ["Our DFT code, r²SCAN single point with density of states (16 atoms, 175 k-points, 1,200-point k-mesh for the density of states): 12 s on 16 vCPUs (AMD EPYC)."]}}